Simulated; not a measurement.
{"formula": "Pb3TiO5", "space_group": "P2_1", "property": "lattice thermal conductivity", "of": {"temperature_K": 300}, "method": {"name": "the phonons' Boltzmann equation with three-phonon, four-phonon and isotope scattering, and wave-like tunnelling between branches, on forces from r²SCAN", "program": "The DFT code, phono3py 4.13 and FourPhonon 1.3, with our own scripts for the force constants", "known_error": "In our test of r²SCAN near 300 K on 7 crystals with such strongly damped phonons, it was typically a factor of 1.4 from the measured value, and mostly too low."}, "notes": ["The crystal is taken as perfectly ordered, and any mixing of its elements on one kind of site, as in a solid solution, would usually lower the conductivity, and greatly if their masses differ widely.", "The conductivity is a mean over directions, for the perfect lattice as it is at 0 K, whether or not that survives to this temperature.", "The force constants were fitted to the forces in 142 randomly displaced supercells, with Born charges found by perturbation theory with r²SCAN.", "The strongest bonds set the cubic forces' share, which says little of a loosely held atom.", "The carriers' medians are weighted by the heat that each mode carries, and that of the free path needn't be the product of the other two. These medians follow whichever modes still carry the heat, so more scattering can raise them.", "Branches are counted from the lowest at each wavevector.", "The phonons' mesh has 405 wavevectors, and a listed mode's share of the heat is that of all its equivalent wavevectors together. The modes nearest Γ also stand for the longer waves that the mesh misses, so their shares, and those of the lowest frequencies, depend on the mesh. The four-phonon rates are sampled at random, so the lifetime and share of a mode that is scattered mostly that way can be far off.", "Tunnelling between branches is in the conductivity, and is left out of the shares of the heat and of the medians.", "An element's sites are numbered in the order in which the structure lists them.", "Wavevectors q are in the reciprocal axes of the conventional cell.", "The vibrations are calculated without spin–orbit coupling, which can shift them with such heavy atoms.", "The remaining notes are on the crystal's structure and ground state.", "In a wide-gap oxide of Ti, V, Nb, Ta, Mo or W, the gap in r²SCAN is typically 0 to 15% below the measured edge of absorption, by our tests.", "With spin–orbit coupling a gap in r²SCAN is usually too narrow, so it needn't be nearer the real one than the gap without."], "caution": "Some of these results are doubtful; see the notes after them.", "values": {"conductivity_W_per_m_K": 1.1, "conductivity_by_axis_W_per_m_K": {"a": 1.1, "b": 0.88, "c": 1.2}, "principal_conductivities_W_per_m_K": [0.88, 1.1, 1.3], "isotopically_pure_conductivity_W_per_m_K": 1.1, "conductivity_in_100_nm_grains_W_per_m_K": 0.91, "conductivity_by_axis_within_one_100_nm_grain_W_per_m_K": {"a": 0.96, "b": 0.74, "c": 1.0}, "frequency_below_which_heat_is_carried_in_100_nm_grains_cm-1": {"50%": 30, "90%": 326}, "percent_of_heat_by_the_lowest_three_branches_in_100_nm_grains": 60, "lattice_thermal_diffusivity_mm2_per_s": 0.56, "isochoric_heat_capacity_MJ_per_m3_K": 1.92, "heat_carriers": {"median_free_path_nm": 18, "median_speed_km_per_s": 1.5, "median_lifetime_ps": 12, "percent_of_heat_capacity_that_carries_half_the_heat": 0.66}, "frequency_below_which_heat_is_carried_cm-1": {"50%": 26, "90%": 248}, "percent_of_heat_by_frequency_cm-1": {"0 to 50": 75, "50 to 100": 7, "100 to 150": 2, "150 to 200": 3, "200 to 250": 3, "250 to 300": 1, "300 to 350": 2, "350 to 400": 1, "400 to 450": 1, "over 450": 5}, "percent_of_heat_by_branch": {"1": 23, "2": 24, "3": 21, "4": 3, "5": 3, "6": 1, "7 to 54": 24}, "modes_that_carry_the_most_heat": [{"branch": 3, "at": "q = (0, 1/5, 0)", "equivalent_wavevectors": 2, "frequency_cm-1": 14, "speed_km_per_s": 2.1, "lifetime_ps": 46, "percent_of_heat": 2.8}, {"branch": 3, "at": "q = (0, 1/5, 1/9)", "equivalent_wavevectors": 4, "frequency_cm-1": 23, "speed_km_per_s": 2.5, "lifetime_ps": 16, "percent_of_heat": 2.6}, {"branch": 3, "at": "q = (1/9, 1/5, 0)", "equivalent_wavevectors": 4, "frequency_cm-1": 24, "speed_km_per_s": 2.4, "lifetime_ps": 16, "percent_of_heat": 2.5}, {"branch": 3, "at": "q = (1/9, 0, 0)", "equivalent_wavevectors": 2, "frequency_cm-1": 18, "speed_km_per_s": 2.7, "lifetime_ps": 21, "percent_of_heat": 2.3}, {"branch": 2, "at": "q = (0, 0, 1/9)", "equivalent_wavevectors": 2, "frequency_cm-1": 12, "speed_km_per_s": 1.8, "lifetime_ps": 43, "percent_of_heat": 2.2}, {"branch": 1, "at": "q = (1/9, 0, 0)", "equivalent_wavevectors": 2, "frequency_cm-1": 12, "speed_km_per_s": 1.9, "lifetime_ps": 39, "percent_of_heat": 2.1}, {"branch": 2, "at": "q = (1/9, 0, 0)", "equivalent_wavevectors": 2, "frequency_cm-1": 14, "speed_km_per_s": 1.9, "lifetime_ps": 39, "percent_of_heat": 2.1}, {"branch": 2, "at": "q = (0, 1/5, 0)", "equivalent_wavevectors": 2, "frequency_cm-1": 12, "speed_km_per_s": 1.8, "lifetime_ps": 43, "percent_of_heat": 2.1}], "heat_capacity_weighted_anharmonic_linewidth_percent_of_frequency": 5.8, "cubic_forces_at_classical_thermal_displacements_percent_of_harmonic": 17, "four_phonon_percent_of_heat_carrying_phonons_scattering": 15, "tunnelling_percent_of_conductivity": 28}, "structure": {"cell": {"a": 5.459, "b": 10.56, "c": 5.65, "beta": 93.63}, "sites": [["Pb", "2a", 0.0222, 0, 0.0096], ["Pb", "2a", 0.0091, 0.2711, 0.5024], ["Pb", "2a", 0.4727, 0.5167, 0.5488], ["Ti", "2a", 0.4714, 0.2793, 0.0465], ["O", "2a", 0.1436, 0.9558, 0.3947], ["O", "2a", 0.2014, 0.8154, 0.9011], ["O", "2a", 0.3266, 0.3598, 0.7862], ["O", "2a", 0.3191, 0.3471, 0.2959], ["O", "2a", 0.4117, 0.1117, 0.0399]], "relaxed_in": "r²SCAN", "starting_structure": "a calculated one from the Open Quantum Materials Database"}, "ground_state": {"method": "r²SCAN", "program": "dft", "energy_above_hull_meV_per_atom": 32, "magnetic_order": "none"}, "notes_on_the_results": {"notes": ["The direction of the lowest principal value lies along b.", "The conductivity would be 14% higher without four-phonon scattering, and unchanged in the relaxation-time approximation.", "Our own correction for the longest sound waves, which phono3py's mesh samples poorly, gives 11% of the conductivity.", "The grains' walls are taken to scatter every phonon. The conductivity in grains includes 0.30 W/(m K) of tunnelling, which was calculated again with the walls' scattering added to the modes' widths. The values by axis within one grain include tunnelling.", "Tunnelling isn't calculated again for the mean values without four-phonon scattering and with one isotope of each element, but is held at 0.30 W/(m K).", "By the fitted force constants, the lowest optical mode at Γ is 29 cm⁻¹, moving the atoms mostly along c, with 86% of its kinetic energy on Pb (38% on Pb2 and 27% on Pb1); and the lowest mode of the waves that double the cell, at q = (0, 1/2, 0), is 20 cm⁻¹, moving the atoms mostly along c, with 84% of its kinetic energy on Pb (33% on Pb2 and 27% on Pb3) and 11% on O. Under 40 cm⁻¹ the fit can be off by tens of cm⁻¹, and can hide a weak instability. A mode can be low because its atoms are heavy, so these shares needn't show which atom is held most loosely.", "At 300 K its phonons are strongly damped. Heat then also shifts their frequencies, which is left out, and can change the value by a third or more.", "A separate calculation of its harmonic spectrum, by frozen waves, found no imaginary mode at its own wavevectors."]}, "run_times": {"this_property": ["Drawing of randomly displaced supercells: 3 s on 4 vCPUs (AMD EPYC).", "r²SCAN single point, 69 runs: from 8 s (54 atoms, 2 k-points) to 1.7 min (90 atoms, 3 k-points) on 4 vCPUs, summing to 32 min.", "r²SCAN single point, 77 runs: from 7 s (54 atoms, 6 k-points) to 31 s (90 atoms, 6 k-points) on 16 vCPUs, summing to 18 min.", "r²SCAN DFPT permittivity and Born charges with their ground state (18 atoms, 36 k-points, further k-points of its own for the field's response): 4 s on one H100 GPU.", "phono3py and FourPhonon, phonon Boltzmann transport with three-phonon scattering and randomly sampled four-phonon processes, after a fit of force constants to given forces (18 atoms, 405 three-phonon q-points): 8.1 min on 16 vCPUs (AMD EPYC).", "Together these used 9.2 vCPU-hours and 4 s of an H100."]}}